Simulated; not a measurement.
{"formula": "AgBSe2", "space_group": "I-42d", "property": "dielectric response", "method": {"name": "r²SCAN perturbation theory, at 0 K", "program": "dft"}, "notes": ["The indices and the reflectance, at normal incidence, hold well below the gap and above the vibrations, and the polarisability is by Clausius and Mossotti's relation. A single permittivity is a mean over directions, and the single index and the reflectance follow from the mean electronic permittivity. The principal indices are listed lowest first, and the birefringence is their spread.", "Tensors have x along a and y in the plane of a and b, and a Born tensor is that of the atom at its site's listed position, with a row for each direction of the field.", "The listed frequencies are harmonic, at Γ and transverse, with each degenerate set given once. Stability away from Γ wasn't calculated.", "The static permittivity is for a cell that keeps its shape, so it leaves out any part from a piezoelectric strain.", "The remaining notes are on the crystal's structure and ground state.", "r²SCAN puts Cu's and Ag's filled d levels too high, so such a compound's gap is typically 0.6 to 1.1 eV too narrow, and can close."], "caution": "Some of these results are doubtful; see the notes after them.", "structure": {"cell": {"a": 5.79, "c": 9.119}, "sites": [["Ag", "4a", 0, 0, 0], ["B", "4b", 0, 0, 0.5], ["Se", "8d", 0.3302, 0.25, 0.125]], "relaxed_in": "r²SCAN", "starting_structure": "a calculated one from the Alexandria database"}, "values": {"static_permittivity": 10.3, "electronic_permittivity": 8.06, "ionic_permittivity": 2.22, "refractive_index": 2.84, "principal_refractive_indices": [2.748, 2.885, 2.885], "birefringence": 0.136, "reflectance_below_the_gap": 0.23, "electronic_polarisability_Å3_per_formula_unit": 12.8, "static_permittivity_tensor": [[10.8, 0, 0], [0, 10.8, 0], [0, 0, 9.3]], "electronic_permittivity_tensor": [[8.32, 0, 0], [0, 8.32, 0], [0, 0, 7.55]], "born_charges_e": [{"site": "Ag", "mean": 1.2, "tensor": [[1.34, -0.07, 0], [0.07, 1.34, 0], [0, 0, 0.91]]}, {"site": "B", "mean": 1.79, "tensor": [[1.85, -0.23, 0], [0.23, 1.85, 0], [0, 0, 1.66]]}, {"site": "Se", "mean": -1.49, "tensor": [[-1.41, 0, 0], [0, -1.79, 0.54], [0, 0.34, -1.29]]}], "infrared_active_frequencies_cm-1": [27, 80, 112, 160, 193, 209, 444, 491, 578], "permittivity_that_each_adds": [0.24, 0.19, 0.78, 0.05, 0.07, 0.01, 0.32, 0.24, 0.32], "other_optical_frequencies_cm-1": [59, 168, 201, 227, 245, 539], "highest_polar_longitudinal_frequency_cm-1": 596}, "ground_state": {"method": "r²SCAN", "program": "dft", "energy_above_hull_meV_per_atom": 54, "magnetic_order": "none"}, "notes_on_the_results": {"notes": ["The k-mesh may be coarse for the vibrations. It wasn't refined further, since a small error in their forces would change the static permittivity by under 4%.", "Of the 2.22 that the ions add to the mean permittivity, 0.78 comes from the vibration at 112 cm⁻¹ (kinetic energy 58% Ag and 38% Se), 0.32 from that at 578 cm⁻¹ (94% B) and 0.32 from that at 444 cm⁻¹ (86% B and 14% Se). The lowest vibration that adds 0.1 or more is at 27 cm⁻¹ (66% Ag and 33% Se), and adds 0.24. The polar vibrations' mean frequency, weighted by what each adds and taken over inverse squares, is 72 cm⁻¹.", "The lowest optical vibration's kinetic energy is 66% Ag and 33% Se, and the highest one's 94% B.", "The stiffness against its softest strain is too small, or too uncertain, to tell whether the structure is mechanically stable."], "on_the_method": {"known_error": "In our tests against measurements, in r²SCAN, electronic permittivities over 5, in transition metals' compounds, were typically 16% too high (12 crystals), and static ones under 20 in those compounds were 13% off (10, mostly measured at room temperature)."}}, "run_times": {"this_property": ["r²SCAN DFPT Γ-point phonons, permittivity and Born charges with their ground state (8 atoms, 5×5×5 k-mesh, further k-points of its own for the field's response): 32 s on 16 vCPUs (AMD EPYC)."]}}